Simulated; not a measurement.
{"formula": "RbLiFe2Cl6", "space_group": "P1", "property": "band gap", "method": {"name": "HSE06, without phonons or spin–orbit coupling", "program": "dft", "known_error": "In our tests on 44 magnetic insulators of 3d metals, HSE06 missed the measured gap, mostly an edge of absorption, by 0.7 eV on average, and was usually too wide."}, "notes": ["The least direct gap is taken within one spin.", "Excitations within a partly filled d shell can absorb light far below this gap.", "Coordinates of k are in the reciprocal axes of the conventional cell.", "The remaining notes are on the crystal's structure and ground state.", "r²SCAN+U+rVV10 can choose the wrong magnetic order, or give one to a crystal that really has none."], "caution": "The crystal's structure or ground state is in some doubt; see the notes after the results.", "values": {"band_gap_eV": 3.67, "gap_type": "between opposite spins", "valence_top_at": "zone-boundary point k = (0.5, −0.5, 0.5)", "conduction_bottom_at": "zone-boundary point k = (0.5, −0.5, 0)", "least_direct_gap_eV": 3.73, "least_direct_gap_at": "Γ", "sizes_of_the_largest_moments_within_atomic_spheres_μB": {"Fe": 3.52}}, "structure": {"cell": {"a": 6.483, "b": 6.709, "c": 6.858, "alpha": 108.14, "beta": 96.13, "gamma": 110.99}, "sites": [["Rb", "1a", 0, 0, 0], ["Li", "1a", 0.3888, 0.8721, 0.3643], ["Fe", "1a", 0.318, 0.458, 0.6889], ["Fe", "1a", 0.7691, 0.4977, 0.3141], ["Cl", "1a", 0.0652, 0.5388, 0.15], ["Cl", "1a", 0.1635, 0.0605, 0.536], ["Cl", "1a", 0.5601, 0.5654, 1.0105], ["Cl", "1a", 0.5737, 0.6961, 0.5415], ["Cl", "1a", 0.5366, 0.1023, 0.1728], ["Cl", "1a", 0.9929, 0.5274, 0.645]], "relaxed_in": "r²SCAN+U+rVV10 (U = 2.5 eV on Fe)", "starting_structure": "a calculated one from the Alexandria database"}, "ground_state": {"method": "r²SCAN+U+rVV10", "program": "dft", "energy_above_hull_meV_per_atom": 86, "band_gap_eV": 2.92, "magnetic_order": "ferrimagnetic"}, "notes_on_the_results": {"notes": ["The valence top is in the spin of the positive moments, and the conduction bottom in the other.", "The remaining notes are on the crystal's structure and ground state.", "The crystal's relaxation moved far from the starting structure.", "Its opposed Fe moments are equal, as in an antiferromagnet, and it counts as ferrimagnetic only because no symmetry relates their sites."]}, "run_times": {"this_property": ["HSE06 single point with band energies (10 atoms, 36 k-points, bands at 7 k-points, spin-polarised): 39 s on 16 vCPUs (AMD EPYC)."]}}